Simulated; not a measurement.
{"fragment": "PO", "formula": "PO", "face": "C54-TiSi₂(111)", "about": "Part of a survey of atoms and small clusters of C, B, Si and P, some with N or O, which a precursor or co-reactant might leave in the thermal atomic layer deposition of TiSi2 on itself. The slab was cut from the crystal at rev-vdW-DF2's lattice (a = 4.805, b = 8.267, c = 8.541 Å), and is 6.9 Å thick, with its lowest 42% of atoms held and Si outermost. In rev-vdW-DF2 it had the lowest surface energy of 26 endings of 9 low-index faces that aren't polar, each in its smallest cell, at chemical potentials midway between those of the film's equilibria with its two neighbouring solids. In rev-vdW-DF2's tests of this slab with Cl, CO and an adatom, a finer k-mesh than the energies' moved an energy of adsorption by up to 0.01 eV (1.1%), a wider cell (where the site was the same) by 0.006 eV (0.5%), and more held layers by 0.04 eV (3.5%), where the percentages are of those energies' mean size. The film is taken to be this form of the crystal, though it may grow in another, or be amorphous.", "method": "Plane-wave PAW DFT. rev-vdW-DF2 made the structures and vibrations, from starts that learned potentials proposed, and r²SCAN+rVV10, optB88-vdW and RPBE are single points on those structures. optB88-vdW is close kin to rev-vdW-DF2, so their agreement shows little, and RPBE has no dispersion, so it binds large fragments too weakly. A star marks what is adsorbed. Each fragment is alone in its cell on a clean face, where a film that grows is crowded and rough. Energies are electronic, with no zero-point energy unless they say so. The slab is Ti24Si48, with its lowest 30 atoms held, in a cell of 1.36 nm² by 22.5 Å, with a dipole correction. Its k-mesh is 2×2 shifted for structures and 3×3 for energies, which are extrapolated from a Gaussian smearing of 0.2 eV. Each energy had a search for lower electronic states. rev-vdW-DF2's also tested for a magnet, and the other methods have spin only where it found one. Free molecules and solids were relaxed in rev-vdW-DF2 too, in cells and meshes of their own, and each method has one cutoff for them and the slab. Atoms count as bonded within 1.22 times the sum of their covalent radii plus 0.1 Å, and hollows of different stacking aren't told apart. Wavenumbers are with the slab held still, so by the reduced mass the stretch of a bond to one of its atoms is too low, by up to about half where that atom is much the lighter.", "search": "The learned potential PET-MAD relaxed 40 starts, which were made by docking it at random sites. It then tried 16 changes to the lowest. Another learned potential relaxed 48 more starts. DFT relaxed 5 of the proposed structures.", "known_errors": ["Against 9 binding energies of H, O and small molecules on Ru, Rh and Ir, derived from measurements, the mean absolute error was 0.33 eV (29% of the mean size) in rev-vdW-DF2, 0.49 (43%) in r²SCAN+rVV10, 0.33 (29%) in optB88-vdW and 0.29 (25%) in RPBE. In rev-vdW-DF2, all of them were too strong. RPBE's error is mostly that of NH₃ and two alkanes, which it binds too weakly or not at all. In rev-vdW-DF2, 7 differences between them of over 0.2 eV (0.61 on average) were 25% off, and 100% had the right sign. So rev-vdW-DF2 missed our pass mark (0.2 eV and 25%, with differences under 50% off and 85% right in sign). Trends between faces are barely tested. No measured case had a halogen, a precursor or a large ligand, or was on Mo or a compound.", "No measured case had B, Si, P, a bare cluster or a C–C scission, and the error in an energy of formation grows with each atom.", "A random 75 early fragments were searched again, about three times as hard and from another seed. In rev-vdW-DF2 that found a state over 0.1 eV lower (3% of a mean formation energy) in 6 of them, by at most 0.8 eV. The larger ones among them had had about 50 to 65 starts on PET-MAD, where later ones have 112."], "first_starts_that_became_something_else_on_PET-MAD": {"O* + P*": 8}, "formation_energy_eV": {"reaction": "H2O(g) + PH3(g) → PO* + 2.5 H2(g)", "rev-vdW-DF2": -0.98, "r²SCAN+rVV10": -0.84, "optB88-vdW": -1.02, "RPBE": -0.27, "range": "0.75 eV, 96% of their mean size (0.18 eV without RPBE)", "signs": "agree"}, "in_rev-vdW-DF2": {"bonded": "O to 1 Si and 1 Ti; P to 2 Si and 1 Ti", "bonds_to_the_slab_Å": {"O1–Si(s)": [1.76], "O1–Ti(s)": [2.26], "P2–Si(s)": [2.34, 2.49], "P2–Ti(s)": [2.51]}, "own_bonds_Å": {"O1–P2": 1.74}, "bader_charge_e": -1.43, "bader_charges_e": {"O1": -1.48, "P2": 0.04}, "work_function_eV": {"clean": 4.68, "with_it": 4.69}, "d_band_centre_of_the_bonded_atoms_when_clean_eV": 1.13, "largest_move_of_a_slab_atom_Å": 0.3, "wavenumbers_cm-1": "177 197 261 296 424 535", "poses_and_their_eV_above_it_on_the_structures_mesh": [["O to 1 Si and 1 Ti; P to 2 Si and 1 Ti", 0.0], ["O to 1 Si and 1 Ti; P to 1 Si and 1 Ti", 0.2], ["O to 1 Si and 1 Ti; P to 2 Si and 2 Ti", 0.24], ["O to 1 Si; P to 2 Si and 1 Ti", 0.29], ["O to 1 Si and 1 Ti; P to 3 Si and 2 Ti", 0.41]], "structure_Å": "O1 0.00 0.00 1.03; P2 1.69 0.35 1.20; Ti(s) 0.62 0.66 -1.04; Si(s) -0.84 -1.20 0.05; Si(s) 2.54 -0.93 -0.57; Si(s) 1.89 2.62 0.21"}, "run_times": ["a search for a fragment's poses with the learned potential PET-MAD (74 atoms): 146 s on 16 vCPUs (AMD EPYC).", "relaxations with a learned potential, and not DFT (74 atoms): 7 s on one shared H100.", "rev-vdW-DF2 relaxation of a slab, 6 runs (72 to 74 atoms): 25 to 158 s each on 16 vCPUs (AMD EPYC, Intel Xeon).", "rev-vdW-DF2 single point on a slab, with a search for lower electronic states, 3 runs (72 to 74 atoms): 15 to 246 s each on 16 vCPUs (AMD EPYC, Intel Xeon).", "r²SCAN+rVV10 single point on a slab, with a search for lower electronic states, 2 runs (72 to 74 atoms): 68 to 139 s each on 16 vCPUs (AMD EPYC).", "optB88-vdW single point on a slab, with a search for lower electronic states, 2 runs (72 to 74 atoms): 23 to 36 s each on 16 vCPUs (AMD EPYC).", "RPBE single point on a slab, with a search for lower electronic states, 2 runs (72 to 74 atoms): 20 to 31 s each on 16 vCPUs (AMD EPYC).", "rev-vdW-DF2 force constants of an adsorbate by finite differences in the DFT code (74 atoms): 191 s on 16 vCPUs (AMD EPYC)."]}